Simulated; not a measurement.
{"formula": "C20H14Te2", "space_group": "C2/c", "property": "relaxed structure and formation energy", "method": {"name": "r²SCAN+rVV10", "program": "dft", "known_error": "On molecular and organic crystals with hydrogen in our tests, none with a Hubbard U, it put 14 formation energies 0.1 eV per atom below their measured enthalpies, and made volumes 5% too small, on average. Its competing phases and elements may have used any of our builds. Put on one zero, their energies agreed within 0.13 meV per atom in nine of ten, but about one magnetic run in fifty ended in another state."}, "notes": ["The values with spin–orbit coupling rest on a further run, with no atom moved. All the others leave it out.", "The hull is built from a list of measured and predicted phases of these elements, in the same method. Most of those were relaxed by a learned potential and then loosely by DFT, which in a few left the potential's cell as it was.", "The formation energy leaves out zero-point energy, which matters with so much hydrogen.", "The cohesive energy is relative to free atoms, and not to free molecules.", "An organic compound can lie far above the hull and still keep, since its bonds change only over high barriers.", "The groups are judged by their atoms' distances, and leave out bonds to metals.", "A label such as C1 counts that element's sites, in the structure's order.", "Our list of phases has no other structure of this formula, so none was compared.", "In a crystal of molecules, the gap in r²SCAN+rVV10 was typically 35 to 45% narrower than by G₀W₀ in our tests."], "structure": {"cell": {"a": 15.983, "b": 7.745, "c": 14.171, "beta": 115.74}, "sites": [["C", "8f", 0.0265, 0.228, 0.4019], ["C", "8f", 0.0563, 0.3964, 0.4242], ["C", "8f", 0.0796, 0.0907, 0.4644], ["C", "8f", 0.1417, 0.4354, 0.5124], ["C", "8f", 0.1616, 0.1236, 0.5502], ["C", "8f", 0.1773, 0.3956, 0.0407], ["C", "8f", 0.1944, 0.2946, 0.5767], ["C", "8f", 0.1905, 0.0043, 0.308], ["C", "8f", 0.222, 0.1704, 0.3336], ["C", "8f", 0.2411, 0.1337, 0.8719], ["H", "8f", 0.0385, 0.2003, 0.1652], ["H", "8f", 0.0544, 0.0404, 0.9437], ["H", "8f", 0.1389, 0.2885, 0.9919], ["H", "8f", 0.1264, 0.0223, 0.7391], ["H", "8f", 0.1834, 0.279, 0.2861], ["H", "8f", 0.203, 0.0193, 0.5996], ["H", "8f", 0.2151, 0.2645, 0.8518], ["Te", "8f", 0.0318, 0.4075, 0.6752]], "relaxed_in": "r²SCAN+rVV10", "before_relaxation": {"source": "a measured one from the Crystallography Open Database", "space_group": "C2/c", "cell": {"a": 16.675, "b": 7.871, "c": 14.339, "beta": 116.84}, "sites": [["C", "8f", 0.0237, 0.2362, 0.3988], ["C", "8f", 0.0527, 0.3992, 0.4211], ["C", "8f", 0.0751, 0.0989, 0.46], ["C", "8f", 0.1365, 0.4355, 0.5079], ["C", "8f", 0.1556, 0.1293, 0.544], ["C", "8f", 0.1716, 0.3979, 0.0374], ["C", "8f", 0.1885, 0.2977, 0.5711], ["C", "8f", 0.1977, 0.0072, 0.3152], ["C", "8f", 0.2287, 0.1693, 0.3409], ["C", "8f", 0.2478, 0.1284, 0.8761], ["H", "8f", 0.028, 0.221, 0.158], ["H", "8f", 0.056, 0.019, 0.947], ["H", "8f", 0.138, 0.301, 0.996], ["H", "8f", 0.143, 0.011, 0.757], ["H", "8f", 0.194, 0.263, 0.302], ["H", "8f", 0.196, 0.044, 0.583], ["H", "8f", 0.226, 0.236, 0.861], ["Te", "8f", 0.0319, 0.4059, 0.6782]]}}, "values": {"formation_energy_eV_per_atom": 0.061, "energy_above_hull_meV_per_atom": 186, "cohesive_energy_eV_per_atom": 5.27, "band_gap_eV": 2.57, "gap_is_direct": true, "least_direct_gap_eV": 2.57, "density_g_per_cm3": 2.14, "volume_Å3_per_atom": 10.97, "magnetic_order": "none", "formation_energy_with_spin_orbit_eV_per_atom": 0.061, "band_gap_with_spin_orbit_eV": 2.55, "least_direct_gap_with_spin_orbit_eV": 2.55, "covalent_groups_of_non_metals_per_formula_unit": {"C20H14Te2": 1}, "dimensions_of_bonding": 0, "is_polar": false, "nearest_neighbours_Å": {"C–H": 1.08, "C–C": 1.37, "C–Te": 2.13}, "neighbours": {"C1, C3, C5, C6, C8, C9 and C10": "1 H at 1.08 to 1.09 Å and 2 C at 1.37 to 1.41 Å (C–C–C 120 to 121°)", "C2": "2 C at 1.38 and 1.43 Å (120° apart) and 1 Te at 2.13 Å", "C4 and C7": "3 C at 1.41 to 1.44 Å", "H1, H2, H3, H4, H5, H6 and H7": "1 C at 1.08 to 1.09 Å", "Te": "1 C at 2.13 Å and 1 Te at 2.72 Å (C–Te–Te 99°)"}, "lowest_mixture_of_other_formulas": [{"formula": "CH4", "space_group": "I-43m", "share_of_atoms": 0.486, "formation_energy_eV_per_atom": -0.258, "structure_is_from": "the Materials Project"}, {"formula": "C", "share_of_atoms": 0.458}, {"formula": "Te", "share_of_atoms": 0.056}], "energy_above_that_mixture_meV_per_atom": 186}, "measured": ["Measured at an unlisted temperature: a = 16.675 Å, b = 7.871 Å, c = 14.339 Å and β = 116.84° (Acta Crystallographica C, 2002; COD 2012845). The relaxed volume is 5.9% smaller. In the measured cell, the relaxed fractional coordinates put every atom but H within 0.12 Å of its measured place, and every H within 0.30 Å. A measured place of H is often rough, above all where it was found with X-rays, which hardly see H and put it too near the atom that it is bonded to."], "notes_on_the_results": {"notes": ["DFT reaches this structure both by itself and after a learned potential has taken the relaxation's first steps. No distortion of lower symmetry was looked for, except any that an order of spins or orbitals brings, so the crystal may be unstable against one.", "Its volume ends 6% smaller than in the measured structure from which it began. The calculation leaves out thermal and zero-point expansion.", "The strongest bonds, judged by their lengths, form separate C₂₀H₁₄Te₂ groups, and the shortest contact between those is H–H at 2.18 Å. Between atoms other than H it is C–C at 3.42 Å.", "The formation energy is relative to graphite, H₂ molecules and trigonal Te.", "No moments survive from a start with parallel spins.", "The band gap is direct, at the zone-boundary point k = (0.5, 0.5, −0.5). The conduction bands are as low at a point near k = (0.67, 0.37, −0.56), to within 0.01 eV. Here k is in the reciprocal axes of the conventional cell."]}, "run_times": {"relaxation_and_ground_state": ["The learned potential PET-MAD, first guess at the structure, which DFT may not use (72 atoms): 31 s on 4 vCPUs (AMD EPYC).", "r²SCAN+rVV10 single point, 3 runs (72 atoms): from 7 s (15 k-points) to 23 s (12 k-points, spin-polarised) on 16 vCPUs, summing to 53 s.", "r²SCAN+rVV10 relaxation, 5 runs (72 atoms): from 12 s (15 k-points, 2 steps) to 47 s (12 k-points, 12 steps) on 16 vCPUs, summing to 2.2 min.", "r²SCAN+rVV10 single point with band energies, 2 runs (72 atoms, 15 k-points): 19 s (bands at 45 k-points) and 48 s (bands at 62 k-points) on 16 vCPUs.", "r²SCAN+rVV10+SOC single point with band energies (72 atoms, 15 k-points, bands at 11 k-points): 38 s on 16 vCPUs (Intel Xeon).", "Together these used 80 vCPU-minutes."]}}